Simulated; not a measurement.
{"material": "amorphous SiO₂/largely crystalline HfO₂ with an oxide layer of 75% Tm and 25% C", "family": "dipole layers between amorphous silica and largely crystalline hafnia", "design": {"dopant": "Tm", "codopant": "C", "share": 25}, "added_cations_1e14_per_cm2": {"C": 1.81, "Tm": 5.44}, "method": "Learned potentials made this structure. NEP89 quenched the two films, and PET-MAD relaxed them, and then, with every mass set to 25 u, melted the middle of the stack at 5000 K, held it at 3200 K for 4.5 ps, cooled it to 1400 K in 9 ps and then to 100 K, and relaxed it. r²SCAN in our DFT code at 500 eV (PAW, Γ point, dipole correction) then relaxed it for up to 12 steps, towards 0.12 eV/Å. Atoms tagged 0 stayed where the potentials put them, and those tagged 2 moved as one body. The undoped stacks' and crystalline oxides' values were calculated beforehand in our DFT code, with the same PAW files. A threshold shift is the vacuum step of a blank, which is the same stack with a layer of HfO₂, less this stack's. The learned potential is poor for open 4f shells, so it melted Lu in place of Tm, and only the DFT relaxation tells the two apart. There Tm is trivalent, with its 4f electrons held in the core, so their levels are left out of the gap. In trials with C alone, no chain of bonds joined the silica to the hafnia in 12 of 16 cells. The shift of such a cell is that of two separate faces with the oxide between them, and not of a bonded gate stack. About half of the carbon was free CO₂.", "check_against_measurements": "This method missed its check: for six elements, differences between mean shifts were 0.32 V off, where 0.25 was allowed and predicting no change gives 0.44. That supports a large change's direction, and not its size. The other quantities are unchecked. No measured shift was compared for C. No measured shift was compared for Tm.", "limits": "There is no silicon channel, gate metal or fixed charge, and the layer was put at the interface by hand. The potentials have no explicit long-range electrostatics. PET-MAD's energies favour large dipoles more than r²SCAN's do, so it probably exaggerates differences between layers. The slab's free faces can set its gap. The melt's height is fixed by an assumed volume for each oxide, which the added thickness mostly repeats.", "note": "This is one small glass. Its step scatters from glass to glass by 0.6 to 1.2 V, depending on the layer, so only the mean of many is a prediction. A state's shares are as our DFT code divides it among the atoms, and another division would give other shares.", "caution": "Some of these results are doubtful; see the notes after them.", "zero_of_the_shifts": "The blank only adds HfO₂ to HfO₂, which should shift nothing, yet its vacuum step lies 0.26 ± 0.05 V from that of the stack with no layer, for an unknown cause. So the zero of these shifts is unsure by about that much, and those from the blank were mostly more negative than the measured ones.", "threshold_shift_of_all_cells_V": {"mean": -0.318, "standard_error": 0.092, "cells": 124, "mean_from_the_stack_with_no_layer": -0.047}, "r2SCAN": {"vacuum_step_hafnia_less_silica_eV": -3.128, "slab_gap_eV": 3.106, "highest_filled_state_shares": {"O": 0.95, "Si": 0.03, "Hf": 0.0, "C": 0.0, "Tm": 0.02}, "lowest_empty_state_shares": {"O": 0.4, "Si": 0.0, "Hf": 0.59, "C": 0.0, "Tm": 0.0}, "threshold_shift_V": 1.838, "largest_force_left_eV_per_angstrom": 0.085, "dopants": {"C": {"effective_coordination_number": 2.43, "oxygen_bond_angstrom": 1.22, "share_of_its_oxygens_on_Si": 0.4, "share_of_its_oxygens_on_Hf": 0.0}, "Tm": {"effective_coordination_number": 4.43, "oxygen_bond_angstrom": 2.149, "share_of_its_oxygens_on_Si": 0.61, "share_of_its_oxygens_on_Hf": 0.35}}, "Si_O_Si_bridges": 40, "oxygens_on_one_Si": 16, "O_O_bonds": 0}, "structure_from_the_learned_potentials": {"cell_angstrom": [10.5, 10.5, 30.0], "elements": "O Si O Si O O O Si Si Si Si O O O O O O O Si O O O O O O O O Si Si O O O Si Si Si Si O O O O O Si O Si Si O O Si O O O Si Si Si O O Si O O O O O O O O O O Si Si O O Si O O O Hf Hf O O O O Hf Hf O O Hf O O O Hf Hf O Hf O O O O O O Hf Hf Hf O Hf Hf O O O O O O O O O Hf Hf Hf O O O O Hf Hf O O O Hf O O Hf O Hf Hf O Hf O O O O Hf O O O O O C O Tm Tm O O Tm C O O O O Tm O O O O O Tm Tm", "tags": "000111001000100001110011001000101100001100001110000111111100111110111110122111221122221221111121112222111211111111122221222222111121212122122222111111111111111111111", "positions_angstrom": [[5.39, 8.342, 6.102], [2.246, 3.444, 6.186], [2.34, 6.485, 8.17], [3.566, 8.913, 11.192], [9.085, 5.316, 10.929], [3.172, 0.0, 11.196], [1.194, 2.421, 5.468], [0.856, 8.887, 6.684], [7.77, 4.469, 10.406], [4.861, 2.137, 6.801], [2.404, 6.354, 6.541], [0.125, 1.775, 7.794], [6.818, 0.83, 16.764], [1.341, 10.381, 6.247], [5.27, 7.155, 8.418], [6.27, 3.005, 6.812], [5.158, 4.375, 8.661], [3.113, 3.765, 10.068], [1.969, 1.08, 11.299], [5.255, 6.598, 13.201], [3.773, 2.955, 5.894], [7.704, 4.504, 8.696], [6.894, 9.364, 14.848], [3.98, 4.563, 12.385], [3.962, 6.274, 6.172], [1.108, 8.76, 8.282], [2.5, 8.071, 10.34], [6.443, 4.4, 7.665], [5.823, 9.786, 6.716], [7.312, 9.922, 6.127], [4.573, 0.021, 15.632], [1.628, 7.661, 5.946], [5.543, 5.078, 12.546], [3.32, 3.135, 16.834], [0.986, 2.712, 8.774], [5.941, 8.342, 9.273], [6.418, 5.698, 6.673], [5.719, 9.681, 8.344], [2.373, 2.385, 12.2], [9.638, 9.837, 10.676], [4.353, 1.982, 8.352], [0.433, 1.247, 6.29], [5.031, 0.62, 6.242], [8.786, 10.09, 6.68], [6.274, 0.261, 15.335], [5.044, 8.586, 10.616], [3.469, 8.43, 12.73], [1.553, 7.498, 9.184], [9.752, 8.802, 6.417], [9.444, 0.815, 5.828], [1.853, 4.984, 5.851], [2.701, 3.9, 11.621], [0.13, 5.134, 10.489], [3.804, 7.264, 13.786], [7.632, 4.194, 16.933], [4.718, 3.77, 16.475], [2.958, 0.506, 15.642], [5.256, 2.524, 10.795], [0.121, 3.906, 9.421], [8.699, 10.322, 8.295], [7.546, 8.29, 9.584], [6.447, 5.185, 11.185], [2.887, 2.119, 15.619], [0.422, 6.603, 9.87], [1.496, 1.627, 9.871], [2.088, 3.343, 7.785], [1.296, 4.769, 11.617], [8.199, 9.812, 9.75], [4.524, 3.125, 9.512], [7.997, 3.012, 10.981], [1.917, 10.113, 14.849], [5.295, 6.881, 6.816], [9.036, 0.691, 12.388], [7.742, 0.552, 24.527], [7.414, 9.302, 22.714], [4.754, 5.749, 20.41], [7.229, 0.62, 18.936], [0.749, 7.613, 20.833], [10.182, 0.557, 24.477], [4.885, 9.309, 22.518], [8.715, 0.518, 20.552], [2.007, 4.112, 19.176], [1.051, 4.052, 23.003], [2.491, 4.051, 24.529], [4.932, 7.557, 24.476], [8.887, 5.802, 24.103], [8.796, 4.232, 20.152], [7.742, 4.052, 24.532], [2.164, 2.302, 22.715], [9.837, 2.263, 20.338], [7.03, 7.761, 18.94], [5.704, 9.425, 18.782], [7.255, 3.923, 18.804], [6.027, 0.557, 20.794], [2.492, 0.551, 24.529], [3.555, 7.475, 20.759], [0.6, 9.423, 18.7], [0.735, 0.48, 20.805], [7.414, 2.304, 22.716], [3.636, 5.802, 24.104], [3.637, 9.301, 24.103], [6.301, 4.054, 23.004], [0.733, 5.799, 18.874], [9.981, 5.809, 20.457], [9.793, 9.315, 20.262], [2.164, 9.302, 22.715], [3.495, 3.982, 20.575], [2.315, 7.678, 17.123], [6.245, 7.573, 17.085], [0.763, 4.065, 20.872], [0.825, 2.301, 18.969], [6.023, 4.004, 20.888], [5.958, 2.35, 18.846], [10.406, 7.41, 15.814], [4.72, 2.357, 20.412], [1.05, 0.552, 23.004], [8.888, 2.303, 24.105], [10.182, 4.058, 24.473], [10.136, 2.309, 22.519], [8.771, 7.357, 20.06], [7.742, 7.552, 24.528], [1.051, 7.552, 23.001], [8.887, 9.302, 24.103], [2.491, 7.551, 24.527], [10.135, 9.312, 22.517], [10.135, 5.811, 22.518], [4.584, 9.342, 20.498], [8.317, 9.376, 18.69], [8.511, 2.187, 18.765], [2.124, 7.441, 19.266], [2.164, 5.801, 22.714], [2.006, 0.579, 19.12], [6.301, 7.552, 23.003], [3.47, 0.715, 20.496], [6.3, 0.552, 23.002], [6.326, 5.78, 19.067], [7.414, 5.802, 22.717], [10.182, 7.557, 24.474], [6.046, 7.708, 20.777], [3.636, 2.301, 24.105], [4.886, 2.308, 22.52], [4.932, 4.056, 24.476], [4.932, 0.554, 24.475], [4.885, 5.811, 22.519], [6.362, 4.38, 13.753], [9.881, 0.148, 11.696], [3.288, 2.46, 18.391], [6.53, 7.392, 15.05], [0.778, 9.112, 16.436], [0.674, 0.288, 11.968], [3.32, 5.808, 18.922], [4.298, 8.758, 17.097], [10.293, 3.018, 15.504], [2.551, 0.08, 17.18], [2.59, 6.34, 14.215], [7.128, 0.161, 10.513], [4.48, 7.843, 15.159], [6.818, 1.633, 11.865], [6.41, 1.437, 14.22], [3.158, 9.194, 19.065], [10.46, 4.115, 15.157], [2.096, 4.205, 17.029], [10.097, 1.934, 15.834], [1.427, 6.045, 15.893], [6.444, 3.242, 15.516]]}, "structure_after_r2SCAN": {"cell_angstrom": [10.5, 10.5, 30.0], "elements": "O Si O Si O O O Si Si Si Si O O O O O O O Si O O O O O O O O Si Si O O O Si Si Si Si O O O O O Si O Si Si O O Si O O O Si Si Si O O Si O O O O O O O O O O Si Si O O Si O O O Hf Hf O O O O Hf Hf O O Hf O O O Hf Hf O Hf O O O O O O Hf Hf Hf O Hf Hf O O O O O O O O O Hf Hf Hf O O O O Hf Hf O O O Hf O O Hf O Hf Hf O Hf O O O O Hf O O O O O C O Tm Tm O O Tm C O O O O Tm O O O O O Tm Tm", "tags": "000111001000100001110011001000101100001100001110000111111100111110111110122111221122221221111121112222111211111111122221222222111121212122122222111111111111111111111", "positions_angstrom": [[5.39, 8.342, 6.102], [2.246, 3.444, 6.186], [2.34, 6.485, 8.17], [3.575, 8.935, 11.15], [9.092, 5.33, 10.936], [3.189, 0.019, 11.17], [1.194, 2.421, 5.468], [0.856, 8.887, 6.684], [7.804, 4.474, 10.367], [4.861, 2.137, 6.801], [2.404, 6.354, 6.541], [0.125, 1.775, 7.794], [6.872, 0.862, 16.486], [1.341, 10.381, 6.247], [5.27, 7.155, 8.418], [6.27, 3.005, 6.812], [5.158, 4.375, 8.661], [3.095, 3.745, 10.05], [1.965, 1.07, 11.283], [5.259, 6.566, 13.029], [3.773, 2.955, 5.894], [7.704, 4.504, 8.696], [6.905, 9.367, 14.581], [3.978, 4.524, 12.346], [3.962, 6.274, 6.172], [1.108, 8.76, 8.282], [2.513, 8.079, 10.322], [6.443, 4.4, 7.665], [5.823, 9.786, 6.716], [7.312, 9.922, 6.127], [4.617, 0.03, 15.361], [1.628, 7.661, 5.946], [5.537, 5.034, 12.405], [3.397, 3.213, 16.523], [0.986, 2.712, 8.774], [5.941, 8.342, 9.273], [6.418, 5.698, 6.673], [5.719, 9.681, 8.344], [2.36, 2.367, 12.2], [9.638, 9.793, 10.67], [4.353, 1.982, 8.352], [0.433, 1.247, 6.29], [5.031, 0.62, 6.242], [8.786, 10.09, 6.68], [6.306, 0.26, 15.076], [5.062, 8.592, 10.622], [3.483, 8.454, 12.686], [1.553, 7.498, 9.184], [9.752, 8.802, 6.417], [9.444, 0.815, 5.828], [1.853, 4.984, 5.851], [2.682, 3.874, 11.598], [0.134, 5.132, 10.486], [3.831, 7.223, 13.642], [7.712, 4.355, 16.672], [4.798, 3.877, 16.247], [3.022, 0.579, 15.326], [5.267, 2.57, 10.779], [0.121, 3.906, 9.421], [8.699, 10.322, 8.295], [7.549, 8.255, 9.572], [6.454, 5.189, 11.075], [3.026, 2.192, 15.302], [0.432, 6.606, 9.888], [1.49, 1.625, 9.867], [2.088, 3.343, 7.785], [1.288, 4.752, 11.619], [8.212, 9.77, 9.725], [4.514, 3.131, 9.492], [8.054, 3.022, 10.944], [1.977, 10.212, 14.522], [5.295, 6.881, 6.816], [9.05, 0.676, 12.368], [7.767, 0.666, 24.184], [7.439, 9.416, 22.371], [4.779, 5.855, 20.071], [7.274, 0.722, 18.628], [0.788, 7.716, 20.491], [10.208, 0.671, 24.133], [4.91, 9.422, 22.174], [8.762, 0.633, 20.236], [2.054, 4.208, 18.839], [1.076, 4.166, 22.659], [2.516, 4.165, 24.186], [4.957, 7.671, 24.133], [8.912, 5.916, 23.759], [8.848, 4.339, 19.845], [7.767, 4.166, 24.188], [2.189, 2.416, 22.372], [9.881, 2.373, 19.998], [7.081, 7.869, 18.639], [5.739, 9.517, 18.468], [7.298, 4.041, 18.525], [6.063, 0.672, 20.462], [2.517, 0.665, 24.186], [3.594, 7.579, 20.411], [0.624, 9.558, 18.362], [0.776, 0.589, 20.473], [7.439, 2.417, 22.372], [3.661, 5.915, 23.76], [3.662, 9.414, 23.759], [6.326, 4.168, 22.661], [0.768, 5.893, 18.498], [10.032, 5.918, 20.108], [9.835, 9.429, 19.925], [2.189, 9.416, 22.371], [3.536, 4.085, 20.233], [2.296, 7.799, 16.815], [6.346, 7.656, 16.805], [0.816, 4.19, 20.532], [0.866, 2.409, 18.638], [6.061, 4.096, 20.55], [6.009, 2.457, 18.502], [10.368, 7.527, 15.556], [4.756, 2.455, 20.058], [1.075, 0.666, 22.66], [8.913, 2.417, 23.761], [10.208, 4.171, 24.13], [10.162, 2.423, 22.175], [8.822, 7.452, 19.728], [7.767, 7.666, 24.185], [1.076, 7.666, 22.658], [8.912, 9.416, 23.76], [2.516, 7.665, 24.184], [10.16, 9.425, 22.174], [10.16, 5.925, 22.174], [4.611, 9.453, 20.164], [8.363, 9.486, 18.393], [8.551, 2.296, 18.448], [2.153, 7.546, 18.924], [2.189, 5.915, 22.371], [2.05, 0.682, 18.785], [6.326, 7.666, 22.66], [3.508, 0.819, 20.17], [6.326, 0.666, 22.659], [6.361, 5.891, 18.781], [7.439, 5.915, 22.373], [10.208, 7.671, 24.13], [6.085, 7.823, 20.47], [3.662, 2.415, 23.761], [4.911, 2.422, 22.177], [4.957, 4.17, 24.132], [4.957, 0.668, 24.132], [4.91, 5.925, 22.176], [6.41, 4.376, 13.595], [9.887, 0.118, 11.67], [3.343, 2.535, 18.082], [6.624, 7.355, 14.779], [0.772, 9.253, 16.086], [0.681, 0.252, 11.935], [3.356, 5.917, 18.581], [4.332, 8.818, 16.799], [10.386, 3.044, 15.155], [2.579, 0.181, 16.856], [2.598, 6.321, 14.061], [7.133, 0.117, 10.474], [4.553, 7.765, 14.997], [6.85, 1.626, 11.775], [6.42, 1.462, 14.01], [3.174, 9.304, 18.755], [10.542, 4.145, 14.802], [2.145, 4.25, 16.713], [10.192, 1.957, 15.493], [1.358, 6.116, 15.688], [6.531, 3.239, 15.33]]}, "notes_on_the_results": {"known_limit": "Where our DFT code holds a lanthanide's 4f shell in the core, it uses pslibrary's PAW files with an added f projector. That projector was set by agreement with VASP, so a repeat in VASP isn't wholly independent. "}, "run_times": ["melt and quench of 2 cells with the learned potential PET-MAD, 64 runs (165 atoms): 2,733 to 6,020 s each on 4 vCPUs (AMD EPYC).", "r²SCAN relaxation in our DFT code, 126 runs (165 atoms): 150 to 1,183 s each on 16 vCPUs (AMD EPYC, Intel Xeon).", "HSE06 single point in our DFT code, 4 runs (165 atoms): 540 to 1,807 s each on 16 vCPUs (AMD EPYC, Intel Xeon)."]}